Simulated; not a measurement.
{"formula": "CaGa2", "space_group": "Imma", "property": "plasma frequency and Fermi velocity", "method": {"name": "r²SCAN", "program": "The DFT code and BoltzTraP2 26.3.1", "known_error": "In our tests on 28 metals, its plasma frequencies missed the measured ones by 13% in the median and were mostly too high, most of all in the magnets Fe and FeSn, at 1.7 and 2.6 times the measured."}, "notes": ["BoltzTraP2 interpolated the bands from 698 irreducible k-points. The sums over the Fermi surface are at 300 K, without spin–orbit coupling. The plasma frequency is Drude's, unscreened. All electrons are taken to have one mean free path λ, which isn't calculated. Correlations that make electrons heavier are left out."], "caution": "The crystal's structure or ground state is in some doubt; see the notes after the results.", "structure": {"cell": {"a": 4.51, "b": 7.348, "c": 7.588}, "sites": [["Ca", "4e", 0, 0.25, 0.0431], ["Ga", "8h", 0, 0.0615, 0.661]], "relaxed_in": "r²SCAN", "starting_structure": "a calculated one from the Alexandria database"}, "values": {"plasma_frequency_eV": 3.27, "rms_fermi_velocity_1e5_m_per_s": 5.81, "resistivity_times_mean_free_path_1e-16_ohm_m2": 28.9, "lowest_plasma_frequency_eV": 2.71, "highest_plasma_frequency_eV": 3.69, "resistivity_times_mean_free_path_along_best_axis_1e-16_ohm_m2": 23.8, "resistivity_times_mean_free_path_along_worst_axis_1e-16_ohm_m2": 38.9}, "ground_state": {"method": "r²SCAN", "program": "dft", "energy_above_hull_meV_per_atom": 22, "magnetic_order": "none"}, "notes_on_the_results": {"notes": ["The plasma frequency is 3.69 eV along a, 3.34 along c and 2.71 along b, with a root mean square of 3.27. On their own k-mesh, these sums have 0.25 states per eV and atom at the Fermi level.", "The resistivity times λ is 23.8 × 10⁻¹⁶ Ω m² along a, 27.8 along c and 38.9 along b, with a harmonic mean of 28.9.", "The remaining notes are on the crystal's structure and ground state.", "The crystal lies 22 meV per atom above another structure of this formula, one from the Materials Project in space group P6_3/mmc."]}, "run_times": {"this_property": ["r²SCAN single point with band energies (6 atoms, 360 k-points, bands at 106 k-points): 18 s on 4 vCPUs (Intel Xeon).", "r²SCAN single point with band energies, 4 runs (6 atoms, 360 k-points): from 8 s (bands at 317 k-points) to 11 s (bands at 698 k-points) on 16 vCPUs (AMD EPYC), summing to 35 s.", "BoltzTraP2, band interpolation and Boltzmann transport, 3 runs (6 atoms, 4 bands): from 7 s (106 irreducible k-points) to 13 s (698 irreducible k-points) on 4 vCPUs (AMD EPYC), summing to 29 s.", "Together these used 12 vCPU-minutes."]}}